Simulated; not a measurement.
{"series": "A metal's adatom takes a ligand from the terrace and desorbs (the metal and its face: Ru on Ru(0001); the atoms of that element that it already has: 0; its other ligands, which are O atoms: 1; the atoms of that element on the cell's terrace: 1)", "what_changes": "the element that it takes", "about": "These values are gathered from the members' own records, and the series may have further members that aren't given here. A pair of members is compared in the methods that have both. The methods disagree on it if two put it in opposite orders, each by more than any stated margin, and it's otherwise too close to tell if one is within that margin. Signs are counted likewise. A percentage is null where the mean size is within the margin. Agreement between methods doesn't show that they're right.", "quantities": [{"quantity": "the barrier to the ligand's uptake, from the lowest earlier minimum, in eV", "methods_and_checks": ["Plane-wave PAW DFT on slabs in the DFT code, with no zero-point terms. A learned potential proposed the structures, r²SCAN+rVV10 converged them, and any other method is a single point on those. This sort of step hasn't been checked against measurements. In a related check of 14 measured bonds of H, O, Cl and I atoms to metals, r²SCAN+rVV10 overbound by a mean 12% (28% in the four with a halogen), where RPBE erred by 5%. RPBE has no dispersion term, so can put a state that dispersion binds, as it does a large adsorbed molecule, far too high. The methods' agreement is therefore also counted without it. Each member's path starts from just one arrangement. So a difference of several tenths of an eV, or as much as a barrier itself, may only reflect the side from which the ligand comes, or a missed path."], "agreement": {"margin": 0.03, "all methods but RPBE": {"on_each_pair's_order": {"agree": 0, "disagree": 0, "too_close_to_tell": 1}}, "all methods": {"on_each_pair's_order": {"agree": 0, "disagree": 0, "too_close_to_tell": 1}}, "rev-vdW-DF2 against r²SCAN+rVV10": {"on_each_pair's_order": {"agree": 0, "disagree": 0, "too_close_to_tell": 1}, "mean_difference": -0.04, "mean_absolute_difference_as_percent_of_the_mean_size": 11.3}, "RPBE against r²SCAN+rVV10": {"on_each_pair's_order": {"agree": 0, "disagree": 0, "too_close_to_tell": 1}, "mean_difference": -0.085, "mean_absolute_difference_as_percent_of_the_mean_size": 23.9}}}, {"quantity": "the reaction energy of the ligand's uptake, to the lowest adsorbed product found, in eV"}, {"quantity": "the desorption energy of the lowest adsorbed product found, in eV"}, {"quantity": "the reaction energy, to the product in the gas, in eV", "methods_and_checks": ["Plane-wave PAW DFT on slabs in the DFT code, with no zero-point terms. A learned potential proposed the structures, r²SCAN+rVV10 converged them, and any other method is a single point on those. This sort of step hasn't been checked against measurements. In a related check of 14 measured bonds of H, O, Cl and I atoms to metals, r²SCAN+rVV10 overbound by a mean 12% (28% in the four with a halogen), where RPBE erred by 5%. RPBE has no dispersion term, so can put a state that dispersion binds, as it does a large adsorbed molecule, far too high. The methods' agreement is therefore also counted without it."], "agreement": {"margin": 0.03, "all methods but RPBE": {"on_each_pair's_order": {"agree": 1, "disagree": 0}}, "all methods": {"on_each_pair's_order": {"agree": 1, "disagree": 0}}, "rev-vdW-DF2 against r²SCAN+rVV10": {"on_each_pair's_order": {"agree": 1, "disagree": 0}, "mean_difference": -0.095, "mean_absolute_difference_as_percent_of_the_mean_size": 1.8}, "RPBE against r²SCAN+rVV10": {"on_each_pair's_order": {"agree": 1, "disagree": 0}, "mean_difference": -1.6, "mean_absolute_difference_as_percent_of_the_mean_size": 30.9}}}]}